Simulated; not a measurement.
{"formula": "Sr2ZnZrS5", "space_group": "Cmc2_1", "property": "lattice thermal conductivity", "of": {"temperature_K": 600}, "method": {"name": "the phonons' Boltzmann equation with three-phonon, four-phonon and isotope scattering, and wave-like tunnelling between branches, on forces from r²SCAN", "program": "The DFT code, phono3py 4.13 and FourPhonon 1.3, with our own scripts for the force constants", "known_error": "In our tests near 300 K, some in PBEsol, crystals that were too anharmonic for this method or had imaginary modes came out at 0.3 to 4 times the measured value."}, "notes": ["The crystal is taken as perfectly ordered, and any mixing of its elements on one kind of site, as in a solid solution, would usually lower the conductivity, and greatly if their masses differ widely.", "An element's sites are numbered in the order in which the structure lists them.", "Wavevectors q are in the reciprocal axes of the conventional cell.", "The remaining notes are on the crystal's structure and ground state.", "The gap in r²SCAN is typically 20 to 30% too narrow, by our tests."], "caution": "Some of these results are doubtful; see the notes after them.", "structure": {"cell": {"a": 3.896, "b": 17.251, "c": 12.275}, "sites": [["Sr", "4a", 0, 0.1079, 0], ["Sr", "4a", 0, 0.1251, 0.371], ["Zn", "4a", 0, 0.4451, 0.237], ["Zr", "4a", 0, 0.2106, 0.6656], ["S", "4a", 0, 0.0595, 0.6343], ["S", "4a", 0, 0.2851, 0.0246], ["S", "4a", 0, 0.3045, 0.3075], ["S", "4a", 0, 0.3546, 0.6798], ["S", "4a", 0, 0.4999, 0.4029]], "relaxed_in": "r²SCAN", "starting_structure": "a calculated one from the Alexandria database"}, "values": {"conductivity_W_per_m_K": null}, "ground_state": {"method": "r²SCAN", "program": "dft", "energy_above_hull_meV_per_atom": 20, "magnetic_order": "none"}, "notes_on_the_results": {"notes": ["The conductivity isn't settled, since at 600 K the calculated widths of its phonons are on average 9.5% of their frequencies, and we trust this perturbation theory only up to 8%. The fitted force constants give no imaginary phonon.", "The solution itself came to 0.82 W/(m K), as a mean over directions. That and the figures below may be far off, and count as no values. In our tests, crystals that were too anharmonic mostly came out at 0.4 to 0.9 times their measured conductivities, but CuI at 4 times. The force constants were fitted to the forces in 78 randomly displaced supercells, with Born charges found by perturbation theory with r²SCAN.", "By direction, the solution came to 1.31 W/(m K) along a, 0.57 along b and 0.58 along c.", "The heat capacity is 1.77 MJ/(m³ K). In displacements as large as classical thermal motion's, the cubic forces are 28% of the harmonic ones. The strongest bonds set that figure, which says little of a loosely held atom. Over all the modes, most of which carry little heat, the phonons' widths are on average 9.5% of their frequencies. Four-phonon collisions make 22% of the scattering of those that carry the heat.", "Half of the heat is carried by phonons below 43 cm⁻¹, and nine tenths below 148, in a spectrum that reaches 363. Half is carried by free paths of over 6.0 nm, in modes that hold 0.65% of the heat capacity. Half is carried by phonons that are faster than 2.3 km/s, and half by those that live longer than 2.7 ps. These medians follow whichever modes still carry the heat, so more scattering can raise them. Those figures are of the mean over directions. In the worst one, half of the heat is carried by modes that hold 0.07% of the heat capacity, and the carriers' velocities have a median component that way of 2.1 km/s, and their lifetimes a median of 7.1 ps. In the best, those are 1.6%, 1.8 km/s and 1.4 ps.", "By frequency, in steps of 20 cm⁻¹ from zero, the shares of the heat are 13, 35, 13, 6, 11, 8, 3, 4 and 2%, with 5% above 180. By branch, counted from the lowest at each wavevector, the first 6 carry 20, 23, 15, 2, 2 and 1%, and the other 48 together 37%.", "These are the 8 modes with the largest shares of the heat on this mesh of 390 wavevectors, each with its number of equivalent wavevectors, its frequency, speed and lifetime, and their joint share: branch 2 at q = (1/13, 0, 0), ×2, 20 cm⁻¹, 3.0 km/s, 22 ps, 4.0%; branch 2 at q = (0, 1/3, 0), ×2, 19 cm⁻¹, 2.8 km/s, 21 ps, 3.3%; branch 2 at q = (1/13, 0, 1/5), ×4, 24 cm⁻¹, 2.8 km/s, 13 ps, 3.1%; branch 1 at q = (0, 0, 1/5), ×2, 14 cm⁻¹, 2.6 km/s, 27 ps, 2.7%; branch 3 at q = (1/13, 0, 0), ×2, 36 cm⁻¹, 5.2 km/s, 4.9 ps, 2.7%; branch 3 at q = (0, 1/3, 0), ×2, 28 cm⁻¹, 4.1 km/s, 8.1 ps, 2.6%; branch 3 at q = (0, 0, 1/5), ×2, 22 cm⁻¹, 4.0 km/s, 10 ps, 2.6%; branch 1 at q = (1/13, 0, 1/5), ×4, 23 cm⁻¹, 2.6 km/s, 12 ps, 2.6%. The modes nearest Γ also stand for the longer waves that the mesh misses, so their shares, and those of the lowest frequencies, depend on the mesh. The four-phonon rates are sampled at random, so the lifetime and share of a mode that is scattered mostly that way can be far off.", "It would be 24% higher without four-phonon scattering, the same with one isotope of each element, and 1% lower by relaxation times, which treat every collision as resisting the flow. Tunnelling between modes gives 36% of it, or 0.30 W/(m K), which is left out of the shares of the heat above. Our own correction for the longest sound waves, which phono3py's mesh samples poorly, gives 10% of the conductivity. In grains of 100 nm, whose walls scatter every phonon, it is 0.74 W/(m K), or 90% as much. That includes 0.30 W/(m K) of tunnelling, which was calculated again with the walls' scattering added to the modes' widths. Of the heat in those grains, tunnelling aside, half is carried below 49 cm⁻¹ and nine tenths below 157, and the lowest three branches carry 51%. With tunnelling, the conductivity within such a grain is 1.20 W/(m K) along a, 0.51 along b and 0.51 along c. Tunnelling isn't calculated again for the mean values without four-phonon scattering and with one isotope of each element, but is held at 0.30 W/(m K).", "By the fitted force constants, the lowest optical mode at Γ is 50 cm⁻¹, moving the atoms mostly along a, with 78% of its kinetic energy on Zr and 12% on S; and the lowest mode of the waves that double the cell, at q = (0, 0, 1/2), is 34 cm⁻¹, moving the atoms mostly along b, with 39% of its kinetic energy on Sr (21% on Sr1 and 18% on Sr2), 30% on S, 20% on Zr and 12% on Zn. Under 40 cm⁻¹ the fit can be off by tens of cm⁻¹, and can hide a weak instability. A mode can be low because its atoms are heavy, so these shares needn't show which atom is held most loosely.", "At 600 K its phonons are strongly damped. Heat then also shifts their frequencies, which is left out, and can change the value by a third or more.", "A separate calculation of its harmonic spectrum, by frozen waves, found no imaginary mode at its own wavevectors."]}, "run_times": {"this_property": ["Drawing of randomly displaced supercells: 2 s on 4 vCPUs (Intel Xeon).", "r²SCAN single point, 82 runs: from 13 s (72 atoms, 4 k-points) to 1.7 min (90 atoms, 2×2×2 k-mesh) on 16 vCPUs (Intel Xeon), summing to 38 min.", "r²SCAN DFPT permittivity and Born charges with their ground state (18 atoms, 81 k-points, further k-points of its own for the field's response): 80 s on 16 vCPUs (Intel Xeon).", "phono3py and FourPhonon, phonon Boltzmann transport with three-phonon scattering and randomly sampled four-phonon processes, after a fit of force constants to given forces (18 atoms, 390 three-phonon q-points): 5.3 min on 16 vCPUs (AMD EPYC).", "Together these used 12 vCPU-hours."]}}